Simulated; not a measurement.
{"formula": "CsRb3Ag2Sb2", "space_group": "Pm", "property": "relaxed structure and formation energy", "method": {"name": "r²SCAN+rVV10", "program": "dft"}, "notes": ["A learned potential took the relaxation's first steps, and DFT finished it. No distortion of lower symmetry was looked for, except any that an order of spins or orbitals brings, so the crystal may be unstable against one.", "The values with spin–orbit coupling rest on a further run, with no atom moved. All the others leave it out.", "The hull is built from a list of measured and predicted phases of these elements, in the same method. Most of those were relaxed by a learned potential and then loosely by DFT, which in a few left the potential's cell as it was.", "In our tests the cohesive energies of 22 transition metals missed by 0.4 eV per atom on average, and a compound carries its elements' errors in proportion.", "A label such as Rb1 counts that element's sites, in the structure's order.", "The formation energy is relative to bcc Cs, bcc Rb, fcc Ag and rhombohedral Sb.", "Our list of phases has no other structure of this formula, so none was compared.", "The gap in r²SCAN+rVV10 is typically 20 to 30% too narrow, by our tests."], "structure": {"cell": {"a": 6.72, "b": 6.499, "c": 7.206, "beta": 105.5}, "sites": [["Cs", "1a", 0, 0, 0], ["Rb", "1a", 0.3521, 0, 0.6722], ["Rb", "1b", 0.0716, 0.5, 0.3492], ["Rb", "1b", 0.7258, 0.5, 0.6805], ["Ag", "2c", 0.5415, 0.2506, 0.1774], ["Sb", "1a", 0.7826, 0, 0.441], ["Sb", "1b", 0.296, 0.5, 0.9161]], "relaxed_in": "r²SCAN+rVV10", "before_relaxation": {"source": "a calculated one from the Open Quantum Materials Database", "space_group": "Pm", "cell": {"a": 6.979, "b": 6.713, "c": 7.067, "beta": 106.1}, "sites": [["Cs", "1a", 0, 0, 0], ["Rb", "1a", 0.3416, 0, 0.6623], ["Rb", "1b", 0.0324, 0.5, 0.3521], ["Rb", "1b", 0.693, 0.5, 0.6889], ["Ag", "2c", 0.5201, 0.2505, 0.1756], ["Sb", "1a", 0.7657, 0, 0.4346], ["Sb", "1b", 0.2684, 0.5, 0.921]]}}, "values": {"formation_energy_eV_per_atom": -0.473, "energy_above_hull_meV_per_atom": 5, "cohesive_energy_eV_per_atom": 2.37, "band_gap_eV": 1.39, "gap_is_direct": true, "least_direct_gap_eV": 1.39, "density_g_per_cm3": 4.65, "volume_Å3_per_atom": 37.9, "magnetic_order": "none", "formation_energy_with_spin_orbit_eV_per_atom": -0.473, "band_gap_with_spin_orbit_eV": 1.37, "least_direct_gap_with_spin_orbit_eV": 1.37, "dimensions_of_bonding": 3, "is_polar": true, "nearest_neighbours_Å": {"Ag–Sb": 2.69, "Rb–Sb": 3.7, "Rb–Rb": 3.75, "Cs–Rb": 3.76}, "neighbours": {"Cs": "6 Rb at 3.76 to 4.36 Å, 4 Sb (1 at 3.84, 1 at 3.90 and 2 at 3.94 Å) and 4 Ag (2 at 3.88 and 2 at 3.99 Å)", "Rb1": "4 Sb (1 at 3.70, 1 at 3.74 and 2 at 3.76 Å), 2 Cs at 3.76 and 4.36 Å, 4 Ag (2 at 3.88 and 2 at 4.41 Å) and 4 Rb (2 at 4.10 and 2 at 4.15 Å)", "Rb2": "5 Rb at 3.75 to 4.76 Å, 4 Ag (2 at 3.81 and 2 at 4.03 Å), 4 Sb (1 at 3.81, 2 at 3.93 and 1 at 3.96 Å) and 2 Cs at 4.06 Å", "Rb3": "4 Sb (1 at 3.72 and 3 at 3.75 Å), 5 Rb at 3.75 to 4.76 Å, 4 Ag (2 at 3.86 and 2 at 4.40 Å) and 2 Cs at 4.12 Å", "Ag": "2 Sb at 2.69 Å (179° apart), 2 Ag at 3.24 and 3.26 Å, 6 Rb at 3.81 to 4.41 Å and 2 Cs at 3.88 and 3.99 Å", "Sb1 and Sb2": "2 Ag at 2.69 Å (74° apart), 6 Rb at 3.70 to 3.96 Å and 2 Cs at 3.84 to 3.94 Å"}, "lowest_mixture_of_other_formulas": [{"formula": "Rb2AgSb", "space_group": "Cmcm", "share_of_atoms": 0.5, "formation_energy_eV_per_atom": -0.466, "structure_is_by_analogy": true}, {"formula": "CsRbAgSb", "space_group": "P2_1/m", "share_of_atoms": 0.5, "formation_energy_eV_per_atom": -0.488, "structure_is_from": "OQMD"}], "energy_above_that_mixture_meV_per_atom": 5}, "notes_on_the_results": {"notes": ["No moments survive from a start with parallel spins.", "The band gap is direct, at Γ. The valence bands are as high at a point near k = (0, 0.13, 0), to within 0.01 eV. Here k is in the reciprocal axes of the conventional cell."], "on_the_method": {"known_error": "On compounds with a large volume per atom in our tests, it missed measured formation enthalpies by 0.06 eV per atom and volumes by 1.7% on average. Its competing phases and elements may have used any of our builds. Put on one zero, their energies agreed within 0.13 meV per atom in nine of ten, but about one magnetic run in fifty ended in another state."}}, "run_times": {"relaxation_and_ground_state": ["The learned potential PET-MAD, first guess at the structure, which DFT may not use (8 atoms): 12 s on 4 vCPUs (AMD EPYC).", "r²SCAN+rVV10 single point, 2 runs (8 atoms): 14 s (3×3×3 k-mesh) and 24 s (36 k-points, spin-polarised) on 4 vCPUs (Intel Xeon).", "r²SCAN+rVV10 relaxation, 2 runs (8 atoms): 11 s (36 k-points, 6 steps) and 30 s (120 k-points, 3 steps) on 16 vCPUs.", "r²SCAN+rVV10 single point with band energies (8 atoms, 30 k-points, bands at 84 k-points): 13 s on 16 vCPUs (Intel Xeon).", "r²SCAN+rVV10 single point with band energies (8 atoms, 30 k-points, bands at 24 k-points): 35 s on 4 vCPUs (Intel Xeon).", "r²SCAN+rVV10+SOC single point with band energies (8 atoms, 3×3×3 k-mesh, bands at 13 k-points): 10 s on 16 vCPUs (AMD EPYC).", "Together these used 23 vCPU-minutes."]}}